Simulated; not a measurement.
{"formula": "Bi2O2Se", "space_group": "I4/mmm", "property": "an insulator's band gap by Slater's half-occupation idea, a semilocal stand-in for GW", "method": {"name": "the DFT-1/2 method, starting from the crystal as relaxed in r²SCAN", "program": "VASP 6.6.1; Quantum ESPRESSO 7.5 for the free atoms' tabulated potentials", "run_in": "PBEsol-1/2", "in_general": "Ferreira, Marques and Teles's method (2008) adds to PBEsol the change in an atom's potential on losing half an electron, cut off to give the widest gap. It is self-consistent, without spin–orbit coupling. Quantum ESPRESSO's atomic code gives that change in the potential, and VASP the levels. Our own scripts trim the change, add it to the PAW data, choose the shells and radii, and find the band edges.", "caveats": ["Its base functional and its rule for d shells were kept here partly because the alternatives overshot measured gaps further, and this crystal may have been among those compared."]}, "caution": "Some of these results are doubtful; see the notes after them.", "values": {"band_gap_in_PBEsol-1/2_in_eV": 2.2, "excess_of_the_least_direct_gap_over_the_band_gap_in_PBEsol-1/2_in_eV": 0.53}, "structure": {"cell": {"a": 3.893, "c": 12.287}, "sites": [["Bi", "4e", 0, 0, 0.3524], ["O", "4d", 0, 0.5, 0.25], ["Se", "2a", 0, 0, 0]], "relaxed_in": "r²SCAN", "starting_structure": "a calculated one from the Materials Project"}, "notes_on_the_results": {"notes": ["Band gap in PBEsol-1/2, by VASP, on the structure that r²SCAN gave: 2.20 eV, indirect, from a point near k = (0.18, 0.18, 1) to Γ. The least direct gap is 2.72 eV, at Γ. Here k is in the reciprocal axes of the conventional cell.", "In plain PBEsol, the valence top's projection on the atoms' orbitals is 95% Se p. O 2p and Bi 6s came to hold a quarter of it once another shell had been corrected. Half an electron was taken from each of Se 4p, O 2p and Bi 6s.", "The radii were scanned on a coarser k-mesh, where plain PBEsol gives a gap of 0.36 eV. With Se 4p's potential cut off at 1.94, 2.27 and 2.66 Å, the gap is 2.05, 2.20 and 1.99 eV, against 0.73 without it, so 2.24 Å was taken, at the peak of a curve through those. With O 2p's potential cut off at 1.03, 1.20 and 1.40 Å, the gap is 2.08, 2.20 and 2.16 eV, against 1.55 without it, so 1.25 Å was taken, at the peak of a curve through those. With Bi 6s's potential cut off at 0.72, 0.85 and 0.99 Å, the gap is 2.19, 2.21 and 2.16 eV, against 2.07 without it, so 0.82 Å was taken, at the peak of a curve through those.", "With the correction, the projection is 50% Se p, 26% Bi s and 23% O p at the valence top, and 66% Bi p and 14% O s at the conduction bottom. The tin and lead chalcogenides that we tested have such a top too, and their gaps came out too wide by about 0.6 eV or more, partly for want of spin–orbit coupling.", "Band gap in r²SCAN itself, by our DFT code in the ground state: 0.84 eV, indirect, from the zone-boundary point k = (0.5, 0, 0.5) to Γ."], "on_the_method": {"caveats": ["With the correction, the projection is 50% Se p, 26% Bi s and 23% O p at the valence top, and 66% Bi p and 14% O s at the conduction bottom. The tin and lead chalcogenides that we tested have such a top too, and their gaps came out too wide by about 0.6 eV or more, partly for want of spin–orbit coupling."]}}, "run_times": {"this_calculation": ["VASP, PBEsol-1/2 ground state and band-edge search, with the coarser runs that choose the correction (5 atoms, 243 k-points): 3.6 min on 16 vCPUs (Intel Xeon)."]}}